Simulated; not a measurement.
{"formula": "LaCuO3", "space_group": "Ama2", "property": "second-order optical susceptibility", "method": {"name": "r²SCAN perturbation theory to third order, for the electrons at low frequency with the ions held", "program": "The DFT code, with our own scripts for the figures over directions", "known_error": "In our tests on CdTe, ZnGeP₂, GaAs and ZnO, whose gaps in r²SCAN are under 1.5 eV, the largest entries were 1.2, 1.2, 1.35 and 3.2 times those measured with infrared light (ZnO's by Zu et al., arXiv:2304.14532), and a smaller entry was far rougher."}, "notes": ["The response has local fields but no excitons, and keeps r²SCAN's own gap, which is about 1.3 eV on its k-mesh, though a mesh can miss the band edges.", "d is half of χ⁽²⁾, in Voigt's notation with x, y and z along a, b and c. Symmetry, and Kleinman's at low frequency, gives the entries that aren't listed, and all change sign in the inverted crystal.", "A powder's d is Kurtz and Perry's root mean square over orientations, which ignores phase matching. The largest d is a size, without its sign.", "Copper's filled 3d levels lie too high in r²SCAN, which often makes the gap far too narrow, so the electrons' response may be several times too large.", "The remaining notes are on the crystal's structure and ground state.", "In our tests on oxides and fluorides of Cu or Ag that is beyond divalent, the gap in r²SCAN was typically 45 to 65% narrower than HSE06's, which may itself be too wide."], "values": {"powder_d_pm_per_V": 52.1, "largest_d_with_pump_and_harmonic_polarised_alike_pm_per_V": 87.4, "light_polarised_for_that_d": "at θ = 50° from z and φ = 0° from x", "d_pm_per_V": {"d31": -68.5, "d33": -37.3, "d32": -10.2}, "refractive_indices_for_light_polarised": {"along a": 2.809, "along b": 2.424, "along c": 2.173}, "miller_ratio_pm_per_V": 0.378}, "structure": {"cell": {"a": 5.423, "b": 12.742, "c": 4.024}, "sites": [["La", "4b", 0.25, 0.1642, 0], ["Cu", "4b", 0.25, 0.4239, 0.1439], ["O", "4a", 0, 0, 0.8568], ["O", "8c", 0.0178, 0.3345, 0.9909]], "relaxed_in": "r²SCAN", "starting_structure": "a calculated one from the Alexandria database"}, "ground_state": {"method": "r²SCAN", "program": "dft", "energy_above_hull_meV_per_atom": 23, "magnetic_order": "none"}, "notes_on_the_results": {"notes": ["Miller's ratio is the powder's d over the cube of the mean linear susceptibility. The run bounds its own numerical error at 0.04 pm/V in an entry of d.", "The remaining notes are on the crystal's structure and ground state.", "The crystal lies 23 meV per atom above another structure of this formula, a measured one (COD 1551940) in space group R-3c."]}, "run_times": {"this_property": ["r²SCAN DFPT Raman tensors and χ⁽²⁾ with their ground state (10 atoms, 180 k-points, further k-points of its own for the field's response): 70 s on 16 vCPUs (AMD EPYC)."]}}